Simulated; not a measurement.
{"series": "Core levels after adsorption of Ru(EtCp)(dmpd) on amorphous SiO₂", "what_changes": "how the surface is ended", "about": "These values are gathered from the members' own records, and the series may have further members that aren't given here. A pair of members is compared in the methods that have both. The methods disagree on it if two put it in opposite orders, each by more than any stated margin, and it's otherwise too close to tell if one is within that margin. Signs are counted likewise. A percentage is null where the mean size is within the margin. Agreement between methods doesn't show that they're right.", "quantities": [{"quantity": "Ru 3d5/2 binding energy from the clean face's vacuum level, in eV", "methods_and_checks": ["Plane-wave PAW DFT in VASP 6.6.1, as the difference of total energies with and without a core hole, corrected on a surface for the hole's periodic images. Each functional takes the same structure, which r²SCAN+rVV10 in our DFT code relaxed, mostly from a learned potential's proposal. Each element's binding energies are tied to one measured line, so the functionals' agreement on their size shows little, and it's their changes between members that test them. The runs have a frozen core, and on our test molecules r²SCAN's 2p shifts of Al, Si, P and S were on average 6 to 7% larger than all-electron PySCF's, by up to 0.6 eV, and some metals' were off by as large a share or more. A small shift whose initial- and final-state parts nearly cancel can be off by a larger one. A member with unlike atoms of an element gives the sort that its note names. Unless the quantity names an element, that atom can be of another element from one member to the next, as the one that binds comes first. Outside metals each face has its own zero, its vacuum level, so a change of binding energy between faces includes that of their potentials, and spectra wouldn't show it as it stands. Members can differ in their site and coverage, and their own records have the known errors."], "members": [{"member": "amorphous SiO₂ with 4.1 OH per nm²", "note": "3d5/2 of Ru in Ru(EtCp)(dmpd) (which has no bond to the surface), bonded to 10 C; its sort is unchecked against measurements", "r²SCAN": 285.87, "HSE06": 285.88, "PBEsol": 285.75}, {"member": "dried amorphous SiO₂, with strained, exposed Si and 1.4 free OH per nm²", "note": "3d5/2 of Ru in Ru(EtCp)(dmpd), bonded to H and 10 C; its sort is unchecked against measurements", "r²SCAN": 287.58, "HSE06": 287.66, "PBEsol": 287.41}], "agreement": {"margin": 0.1, "all methods": {"on_each_member's_sign": {"agree": 2, "disagree": 0}, "on_each_pair's_order": {"agree": 1, "disagree": 0}}, "HSE06 against r²SCAN": {"on_each_member's_sign": {"agree": 2, "disagree": 0}, "on_each_pair's_order": {"agree": 1, "disagree": 0}, "mean_difference": 0.045, "mean_absolute_difference_as_percent_of_the_mean_size": 0.0, "mean_absolute_difference_in_changes_between_members_as_percent_of_their_mean_size": 4.1}, "PBEsol against r²SCAN": {"on_each_member's_sign": {"agree": 2, "disagree": 0}, "on_each_pair's_order": {"agree": 1, "disagree": 0}, "mean_difference": -0.145, "mean_absolute_difference_as_percent_of_the_mean_size": 0.1, "mean_absolute_difference_in_changes_between_members_as_percent_of_their_mean_size": 2.9}}}, {"quantity": "shift from free Ru(EtCp)(dmpd)'s Ru bonded to 10 C, in eV", "methods_and_checks": ["Plane-wave PAW DFT in VASP 6.6.1, as the difference of total energies with and without a core hole, corrected on a surface for the hole's periodic images. Each functional takes the same structure, which r²SCAN+rVV10 in our DFT code relaxed, mostly from a learned potential's proposal. Each element's binding energies are tied to one measured line, so the functionals' agreement on their size shows little, and it's their changes between members that test them. The runs have a frozen core, and on our test molecules r²SCAN's 2p shifts of Al, Si, P and S were on average 6 to 7% larger than all-electron PySCF's, by up to 0.6 eV, and some metals' were off by as large a share or more. A small shift whose initial- and final-state parts nearly cancel can be off by a larger one. A member with unlike atoms of an element gives the sort that its note names. Unless the quantity names an element, that atom can be of another element from one member to the next, as the one that binds comes first. Outside metals each face has its own zero, its vacuum level, so a change of binding energy between faces includes that of their potentials, and spectra wouldn't show it as it stands. Members can differ in their site and coverage, and their own records have the known errors."], "members": [{"member": "amorphous SiO₂ with 4.1 OH per nm²", "note": "3d5/2 of Ru in Ru(EtCp)(dmpd) (which has no bond to the surface), bonded to 10 C; counted from free Ru(EtCp)(dmpd)'s Ru bonded to 10 C; its sort is unchecked against measurements", "r²SCAN": 0.26, "HSE06": 0.26, "PBEsol": 0.21}, {"member": "dried amorphous SiO₂, with strained, exposed Si and 1.4 free OH per nm²", "note": "3d5/2 of Ru in Ru(EtCp)(dmpd), bonded to H and 10 C; counted from free Ru(EtCp)(dmpd)'s Ru bonded to 10 C; its sort is unchecked against measurements", "r²SCAN": 1.97, "HSE06": 2.04, "PBEsol": 1.87}], "agreement": {"margin": 0.1, "all methods": {"on_each_member's_sign": {"agree": 2, "disagree": 0}, "on_each_pair's_order": {"agree": 1, "disagree": 0}}, "HSE06 against r²SCAN": {"on_each_member's_sign": {"agree": 2, "disagree": 0}, "on_each_pair's_order": {"agree": 1, "disagree": 0}, "mean_difference": 0.035, "mean_absolute_difference_as_percent_of_the_mean_size": 3.1, "mean_absolute_difference_in_changes_between_members_as_percent_of_their_mean_size": 4.1}, "PBEsol against r²SCAN": {"on_each_member's_sign": {"agree": 2, "disagree": 0}, "on_each_pair's_order": {"agree": 1, "disagree": 0}, "mean_difference": -0.075, "mean_absolute_difference_as_percent_of_the_mean_size": 6.7, "mean_absolute_difference_in_changes_between_members_as_percent_of_their_mean_size": 2.9}}}, {"quantity": "C 1s binding energy from the clean face's vacuum level, in eV", "methods_and_checks": ["Plane-wave PAW DFT in VASP 6.6.1, as the difference of total energies with and without a core hole, corrected on a surface for the hole's periodic images. Each functional takes the same structure, which r²SCAN+rVV10 in our DFT code relaxed, mostly from a learned potential's proposal. Each element's binding energies are tied to one measured line, so the functionals' agreement on their size shows little, and it's their changes between members that test them. The runs have a frozen core, and on our test molecules r²SCAN's 2p shifts of Al, Si, P and S were on average 6 to 7% larger than all-electron PySCF's, by up to 0.6 eV, and some metals' were off by as large a share or more. A small shift whose initial- and final-state parts nearly cancel can be off by a larger one. A member with unlike atoms of an element gives the sort that its note names. Unless the quantity names an element, that atom can be of another element from one member to the next, as the one that binds comes first. Outside metals each face has its own zero, its vacuum level, so a change of binding energy between faces includes that of their potentials, and spectra wouldn't show it as it stands. Members can differ in their site and coverage, and their own records have the known errors."], "members": [{"member": "amorphous SiO₂ with 4.1 OH per nm²", "note": "1s of C in Ru(EtCp)(dmpd) (which has no bond to the surface), bonded to H, 2 C and Ru; its sort is unchecked against measurements", "r²SCAN": 289.9, "HSE06": 289.97, "PBEsol": 289.97}, {"member": "dried amorphous SiO₂, with strained, exposed Si and 1.4 free OH per nm²", "note": "1s of C in Ru(EtCp)(dmpd), bonded to 2 H, C and Ru, and to Si of the surface; its sort is unchecked against measurements", "r²SCAN": 290.89, "HSE06": 290.99, "PBEsol": 290.96}]}, {"quantity": "shift from free Ru(EtCp)(dmpd)'s C bonded to H, 2 C and Ru, in eV", "methods_and_checks": ["Plane-wave PAW DFT in VASP 6.6.1, as the difference of total energies with and without a core hole, corrected on a surface for the hole's periodic images. Each functional takes the same structure, which r²SCAN+rVV10 in our DFT code relaxed, mostly from a learned potential's proposal. Each element's binding energies are tied to one measured line, so the functionals' agreement on their size shows little, and it's their changes between members that test them. The runs have a frozen core, and on our test molecules r²SCAN's 2p shifts of Al, Si, P and S were on average 6 to 7% larger than all-electron PySCF's, by up to 0.6 eV, and some metals' were off by as large a share or more. A small shift whose initial- and final-state parts nearly cancel can be off by a larger one. A member with unlike atoms of an element gives the sort that its note names. Unless the quantity names an element, that atom can be of another element from one member to the next, as the one that binds comes first. Outside metals each face has its own zero, its vacuum level, so a change of binding energy between faces includes that of their potentials, and spectra wouldn't show it as it stands. Members can differ in their site and coverage, and their own records have the known errors."], "members": [{"member": "amorphous SiO₂ with 4.1 OH per nm²", "note": "1s of C in Ru(EtCp)(dmpd) (which has no bond to the surface), bonded to H, 2 C and Ru; counted from free Ru(EtCp)(dmpd)'s C bonded to H, 2 C and Ru (the one at 289.78 eV in r²SCAN, 1.43, 1.43 and 2.22 Å from its heavy neighbours); its sort is unchecked against measurements. Of its like atoms that share a line, only the one with the hole gives the shift. They differ in the gas, so a step to another member can include a change of atom.", "r²SCAN": 0.12, "HSE06": 0.1, "PBEsol": 0.05}, {"member": "dried amorphous SiO₂, with strained, exposed Si and 1.4 free OH per nm²", "note": "1s of C in Ru(EtCp)(dmpd), bonded to H, 2 C and Ru; counted from free Ru(EtCp)(dmpd)'s C bonded to H, 2 C and Ru (the one at 289.82 eV in r²SCAN, 1.42, 1.43 and 2.20 Å from its heavy neighbours); its sort is unchecked against measurements. Of its like atoms that share a line, only the one with the hole gives the shift. They differ in the gas, so a step to another member can include a change of atom.", "r²SCAN": 1.99, "HSE06": 2.04, "PBEsol": 1.9}], "agreement": {"margin": 0.1, "all methods": {"on_each_member's_sign": {"agree": 1, "disagree": 0, "too_close_to_tell": 1}, "on_each_pair's_order": {"agree": 1, "disagree": 0}}, "HSE06 against r²SCAN": {"on_each_member's_sign": {"agree": 1, "disagree": 0, "too_close_to_tell": 1}, "on_each_pair's_order": {"agree": 1, "disagree": 0}, "mean_difference": 0.015, "mean_absolute_difference_as_percent_of_the_mean_size": 3.3, "mean_absolute_difference_in_changes_between_members_as_percent_of_their_mean_size": 3.7}, "PBEsol against r²SCAN": {"on_each_member's_sign": {"agree": 1, "disagree": 0, "too_close_to_tell": 1}, "on_each_pair's_order": {"agree": 1, "disagree": 0}, "mean_difference": -0.08, "mean_absolute_difference_as_percent_of_the_mean_size": 7.6, "mean_absolute_difference_in_changes_between_members_as_percent_of_their_mean_size": 1.1}}}, {"quantity": "shift from free Ru(EtCp)(dmpd)'s C bonded to 3 C and Ru, in eV", "methods_and_checks": ["Plane-wave PAW DFT in VASP 6.6.1, as the difference of total energies with and without a core hole, corrected on a surface for the hole's periodic images. Each functional takes the same structure, which r²SCAN+rVV10 in our DFT code relaxed, mostly from a learned potential's proposal. Each element's binding energies are tied to one measured line, so the functionals' agreement on their size shows little, and it's their changes between members that test them. The runs have a frozen core, and on our test molecules r²SCAN's 2p shifts of Al, Si, P and S were on average 6 to 7% larger than all-electron PySCF's, by up to 0.6 eV, and some metals' were off by as large a share or more. A small shift whose initial- and final-state parts nearly cancel can be off by a larger one. A member with unlike atoms of an element gives the sort that its note names. Unless the quantity names an element, that atom can be of another element from one member to the next, as the one that binds comes first. Outside metals each face has its own zero, its vacuum level, so a change of binding energy between faces includes that of their potentials, and spectra wouldn't show it as it stands. Members can differ in their site and coverage, and their own records have the known errors."], "members": [{"member": "amorphous SiO₂ with 4.1 OH per nm²", "note": "1s of C in Ru(EtCp)(dmpd) (which has no bond to the surface), bonded to 3 C and Ru; counted from free Ru(EtCp)(dmpd)'s C bonded to 3 C and Ru (the mean of 3 such atoms, at 290.18 eV in r²SCAN, which lie from 290.13 to 290.21); its sort is unchecked against measurements", "r²SCAN": 0.21, "HSE06": 0.23, "PBEsol": 0.16}, {"member": "dried amorphous SiO₂, with strained, exposed Si and 1.4 free OH per nm²", "note": "1s of C in Ru(EtCp)(dmpd), bonded to 3 C and Ru; counted from free Ru(EtCp)(dmpd)'s C bonded to 3 C and Ru (the mean of 3 such atoms, at 290.18 eV in r²SCAN, which lie from 290.13 to 290.21); its sort is unchecked against measurements", "r²SCAN": 1.76, "HSE06": 1.81, "PBEsol": 1.68}], "agreement": {"margin": 0.1, "all methods": {"on_each_member's_sign": {"agree": 2, "disagree": 0}, "on_each_pair's_order": {"agree": 1, "disagree": 0}}, "HSE06 against r²SCAN": {"on_each_member's_sign": {"agree": 2, "disagree": 0}, "on_each_pair's_order": {"agree": 1, "disagree": 0}, "mean_difference": 0.035, "mean_absolute_difference_as_percent_of_the_mean_size": 3.6, "mean_absolute_difference_in_changes_between_members_as_percent_of_their_mean_size": 1.9}, "PBEsol against r²SCAN": {"on_each_member's_sign": {"agree": 2, "disagree": 0}, "on_each_pair's_order": {"agree": 1, "disagree": 0}, "mean_difference": -0.065, "mean_absolute_difference_as_percent_of_the_mean_size": 6.6, "mean_absolute_difference_in_changes_between_members_as_percent_of_their_mean_size": 1.9}}}, {"quantity": "shift from free Ru(EtCp)(dmpd)'s C bonded to 2 H, C and Ru, in eV", "methods_and_checks": ["Plane-wave PAW DFT in VASP 6.6.1, as the difference of total energies with and without a core hole, corrected on a surface for the hole's periodic images. Each functional takes the same structure, which r²SCAN+rVV10 in our DFT code relaxed, mostly from a learned potential's proposal. Each element's binding energies are tied to one measured line, so the functionals' agreement on their size shows little, and it's their changes between members that test them. The runs have a frozen core, and on our test molecules r²SCAN's 2p shifts of Al, Si, P and S were on average 6 to 7% larger than all-electron PySCF's, by up to 0.6 eV, and some metals' were off by as large a share or more. A small shift whose initial- and final-state parts nearly cancel can be off by a larger one. A member with unlike atoms of an element gives the sort that its note names. Unless the quantity names an element, that atom can be of another element from one member to the next, as the one that binds comes first. Outside metals each face has its own zero, its vacuum level, so a change of binding energy between faces includes that of their potentials, and spectra wouldn't show it as it stands. Members can differ in their site and coverage, and their own records have the known errors."], "members": [{"member": "amorphous SiO₂ with 4.1 OH per nm²", "note": "1s of C in Ru(EtCp)(dmpd) (which has no bond to the surface), bonded to 2 H, C and Ru; counted from free Ru(EtCp)(dmpd)'s C bonded to 2 H, C and Ru; its sort is unchecked against measurements", "r²SCAN": 0.2, "HSE06": 0.21, "PBEsol": 0.16}, {"member": "dried amorphous SiO₂, with strained, exposed Si and 1.4 free OH per nm²", "note": "1s of C in Ru(EtCp)(dmpd), bonded to 2 H, C and Ru, and to Si of the surface; counted from free Ru(EtCp)(dmpd)'s C bonded to 2 H, C and Ru; its sort is unchecked against measurements", "r²SCAN": 1.86, "HSE06": 1.92, "PBEsol": 1.78}], "agreement": {"margin": 0.1, "all methods": {"on_each_member's_sign": {"agree": 2, "disagree": 0}, "on_each_pair's_order": {"agree": 1, "disagree": 0}}, "HSE06 against r²SCAN": {"on_each_member's_sign": {"agree": 2, "disagree": 0}, "on_each_pair's_order": {"agree": 1, "disagree": 0}, "mean_difference": 0.035, "mean_absolute_difference_as_percent_of_the_mean_size": 3.4, "mean_absolute_difference_in_changes_between_members_as_percent_of_their_mean_size": 3.0}, "PBEsol against r²SCAN": {"on_each_member's_sign": {"agree": 2, "disagree": 0}, "on_each_pair's_order": {"agree": 1, "disagree": 0}, "mean_difference": -0.06, "mean_absolute_difference_as_percent_of_the_mean_size": 5.8, "mean_absolute_difference_in_changes_between_members_as_percent_of_their_mean_size": 2.4}}}, {"quantity": "shift from free Ru(EtCp)(dmpd)'s C bonded to 3 H and C, in eV", "methods_and_checks": ["Plane-wave PAW DFT in VASP 6.6.1, as the difference of total energies with and without a core hole, corrected on a surface for the hole's periodic images. Each functional takes the same structure, which r²SCAN+rVV10 in our DFT code relaxed, mostly from a learned potential's proposal. Each element's binding energies are tied to one measured line, so the functionals' agreement on their size shows little, and it's their changes between members that test them. The runs have a frozen core, and on our test molecules r²SCAN's 2p shifts of Al, Si, P and S were on average 6 to 7% larger than all-electron PySCF's, by up to 0.6 eV, and some metals' were off by as large a share or more. A small shift whose initial- and final-state parts nearly cancel can be off by a larger one. A member with unlike atoms of an element gives the sort that its note names. Unless the quantity names an element, that atom can be of another element from one member to the next, as the one that binds comes first. Outside metals each face has its own zero, its vacuum level, so a change of binding energy between faces includes that of their potentials, and spectra wouldn't show it as it stands. Members can differ in their site and coverage, and their own records have the known errors."], "members": [{"member": "amorphous SiO₂ with 4.1 OH per nm²", "note": "1s of C in Ru(EtCp)(dmpd) (which has no bond to the surface), bonded to 3 H and C; the mean of 1 at -0.40 and 2 at 0.08 in r²SCAN; counted from free Ru(EtCp)(dmpd)'s C bonded to 3 H and C (the one at 290.23 eV in r²SCAN, 1.52 Å from its heavy neighbour) and free Ru(EtCp)(dmpd)'s C bonded to 3 H and C (the mean of 2 such atoms, at 290.27 eV in r²SCAN); its sort is unchecked against measurements", "r²SCAN": -0.08, "HSE06": -0.07, "PBEsol": -0.12}, {"member": "dried amorphous SiO₂, with strained, exposed Si and 1.4 free OH per nm²", "note": "1s of C in Ru(EtCp)(dmpd), bonded to 3 H and C; counted from free Ru(EtCp)(dmpd)'s C bonded to 3 H and C (the mean of 3 such atoms, at 290.25 eV in r²SCAN); its sort is unchecked against measurements", "r²SCAN": 1.06, "HSE06": 1.1, "PBEsol": 0.98}], "agreement": {"margin": 0.1, "all methods": {"on_each_member's_sign": {"agree": 1, "disagree": 0, "too_close_to_tell": 1}, "on_each_pair's_order": {"agree": 1, "disagree": 0}}, "HSE06 against r²SCAN": {"on_each_member's_sign": {"agree": 1, "disagree": 0, "too_close_to_tell": 1}, "on_each_pair's_order": {"agree": 1, "disagree": 0}, "mean_difference": 0.025, "mean_absolute_difference_as_percent_of_the_mean_size": 4.4, "mean_absolute_difference_in_changes_between_members_as_percent_of_their_mean_size": 2.6}, "PBEsol against r²SCAN": {"on_each_member's_sign": {"agree": 1, "disagree": 0, "too_close_to_tell": 1}, "on_each_pair's_order": {"agree": 1, "disagree": 0}, "mean_difference": -0.06, "mean_absolute_difference_as_percent_of_the_mean_size": 10.5, "mean_absolute_difference_in_changes_between_members_as_percent_of_their_mean_size": 3.5}}}, {"quantity": "shift from free Ru(EtCp)(dmpd)'s C bonded to 2 H and 2 C, in eV", "methods_and_checks": ["Plane-wave PAW DFT in VASP 6.6.1, as the difference of total energies with and without a core hole, corrected on a surface for the hole's periodic images. Each functional takes the same structure, which r²SCAN+rVV10 in our DFT code relaxed, mostly from a learned potential's proposal. Each element's binding energies are tied to one measured line, so the functionals' agreement on their size shows little, and it's their changes between members that test them. The runs have a frozen core, and on our test molecules r²SCAN's 2p shifts of Al, Si, P and S were on average 6 to 7% larger than all-electron PySCF's, by up to 0.6 eV, and some metals' were off by as large a share or more. A small shift whose initial- and final-state parts nearly cancel can be off by a larger one. A member with unlike atoms of an element gives the sort that its note names. Unless the quantity names an element, that atom can be of another element from one member to the next, as the one that binds comes first. Outside metals each face has its own zero, its vacuum level, so a change of binding energy between faces includes that of their potentials, and spectra wouldn't show it as it stands. Members can differ in their site and coverage, and their own records have the known errors."], "members": [{"member": "amorphous SiO₂ with 4.1 OH per nm²", "note": "1s of C in Ru(EtCp)(dmpd) (which has no bond to the surface), bonded to 2 H and 2 C; counted from free Ru(EtCp)(dmpd)'s C bonded to 2 H and 2 C; its sort is unchecked against measurements", "r²SCAN": -0.34, "HSE06": -0.33, "PBEsol": -0.38}, {"member": "dried amorphous SiO₂, with strained, exposed Si and 1.4 free OH per nm²", "note": "1s of C in Ru(EtCp)(dmpd), bonded to 2 H and 2 C; counted from free Ru(EtCp)(dmpd)'s C bonded to 2 H and 2 C; its sort is unchecked against measurements", "r²SCAN": 1.74, "HSE06": 1.78, "PBEsol": 1.65}], "agreement": {"margin": 0.1, "all methods": {"on_each_member's_sign": {"agree": 2, "disagree": 0}, "on_each_pair's_order": {"agree": 1, "disagree": 0}}, "HSE06 against r²SCAN": {"on_each_member's_sign": {"agree": 2, "disagree": 0}, "on_each_pair's_order": {"agree": 1, "disagree": 0}, "mean_difference": 0.025, "mean_absolute_difference_as_percent_of_the_mean_size": 2.4, "mean_absolute_difference_in_changes_between_members_as_percent_of_their_mean_size": 1.4}, "PBEsol against r²SCAN": {"on_each_member's_sign": {"agree": 2, "disagree": 0}, "on_each_pair's_order": {"agree": 1, "disagree": 0}, "mean_difference": -0.065, "mean_absolute_difference_as_percent_of_the_mean_size": 6.3, "mean_absolute_difference_in_changes_between_members_as_percent_of_their_mean_size": 2.4}}}]}